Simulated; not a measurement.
{"formula": "PtZn2", "space_group": "Cmcm", "property": "relaxed structure and formation energy", "method": {"name": "r²SCAN", "program": "our DFT code", "known_error": "On alloys and other crystals with few anions or none in our tests, it missed measured formation enthalpies by 0.05 eV per atom and volumes by 1.5% on average. Its competing phases and elements may have used any of our builds. Put on one zero, their energies agreed within 0.13 meV per atom in nine of ten, but about one magnetic run in fifty ended in another state."}, "notes": ["A learned potential took the relaxation's first steps, and DFT finished it. No distortion of lower symmetry was looked for, except any that an order of spins or orbitals brings, so the crystal may be unstable against one.", "The values with spin–orbit coupling rest on a further run, with no atom moved. All the others leave it out. In our tests on six compounds, our DFT code and VASP differed by 0.01 eV per atom on average in the coupling's effect on the formation energy.", "The hull is built from a list of measured and predicted phases of these elements, in the same method. Most of those were relaxed by a learned potential and then loosely by DFT, which in a few left the potential's cell as it was.", "In our tests the cohesive energies of 22 transition metals missed by 0.4 eV per atom on average, and a compound carries its elements' errors in proportion.", "The states at the Fermi level are averaged over about 0.1 eV.", "A label such as Zn1 counts that element's sites, in the structure's order.", "The formation energy is relative to fcc Pt and hcp Zn."], "structure": {"cell": {"a": 3.584, "b": 12.131, "c": 3.894}, "sites": [["Pt", "4c", 0, 0.0945, 0.25], ["Zn", "4c", 0, 0.4257, 0.25], ["Zn", "4c", 0, 0.7551, 0.25]], "relaxed_in": "r²SCAN", "before_relaxation": {"source": "a calculated one from the Alexandria database", "space_group": "Cmcm", "cell": {"a": 3.612, "b": 12.273, "c": 3.954}, "sites": [["Pt", "4c", 0, 0.0944, 0.25], ["Zn", "4c", 0, 0.4259, 0.25], ["Zn", "4c", 0, 0.7553, 0.25]]}}, "values": {"formation_energy_eV_per_atom": -0.512, "energy_above_hull_meV_per_atom": 0, "cohesive_energy_eV_per_atom": 3.39, "band_gap_eV": 0.0, "states_at_fermi_level_per_eV_per_atom": 0.21, "unenhanced_sommerfeld_coefficient_mJ_per_K2_per_mol_of_atoms": 0.5, "density_g_per_cm3": 12.78, "volume_Å3_per_atom": 14.11, "magnetic_order": "none", "formation_energy_with_spin_orbit_eV_per_atom": -0.489, "band_gap_with_spin_orbit_eV": 0.0, "states_at_fermi_level_with_spin_orbit_per_eV_per_atom": 0.22, "dimensions_of_bonding": 3, "is_polar": false, "nearest_neighbours_Å": {"Pt–Zn": 2.65, "Zn–Zn": 2.65}, "neighbours": {"Pt": "10 Zn at 2.65 to 2.72 Å and 2 Pt at 3.01 Å [cuboctahedron]", "Zn1": "6 Zn (2 at 2.65, 2 at 2.74 and 2 at 2.93 Å) and 6 Pt (4 at 2.66 and 2 at 2.72 Å) [cuboctahedron]", "Zn2": "4 Pt (2 at 2.65 and 2 at 2.67 Å) and 8 Zn (4 at 2.65, 2 at 2.74 and 2 at 2.93 Å) [cuboctahedron]"}, "lowest_mixture_of_other_formulas": [{"formula": "Pt7Zn12", "space_group": "Pbam", "share_of_atoms": 0.704, "formation_energy_eV_per_atom": -0.542, "structure_is_from": "the Materials Project"}, {"formula": "PtZn3", "space_group": "I4/mmm", "share_of_atoms": 0.296, "formation_energy_eV_per_atom": -0.441, "structure_is_from": "the Materials Project"}], "energy_above_that_mixture_meV_per_atom": 0}, "notes_on_the_results": {"notes": ["Learned potentials relaxed some other structures of this formula and put them higher, and DFT didn't calculate them, so one may still be lower. The nearest are in space groups P4/mmm and Cmm2, and are estimated to lie about 20 and 25 meV per atom higher.", "The relaxed crystal is itself among the listed phases, one from Alexandria.", "No lower state came from starting with parallel spins."]}, "run_times": {"relaxation_and_ground_state": ["The learned potential PET-MAD, first guess at the structure, which DFT may not use (6 atoms): 14 s on 4 vCPUs (Intel Xeon).", "Our DFT code, r²SCAN single point, 5 runs (6 atoms): from 8 s (400 k-points, light settings) to 15 s (1,080 k-points) on 4 vCPUs (AMD EPYC), summing to 55 s.", "Our DFT code, r²SCAN relaxation (6 atoms, 450 k-points, 5 steps): 16 s on 4 vCPUs (AMD EPYC).", "Our DFT code, r²SCAN relaxation (6 atoms, 1,080 k-points, 5 steps): 10 s on 16 vCPUs (AMD EPYC).", "Our DFT code, r²SCAN single point with band energies (6 atoms, 576 k-points, bands at 415 k-points): 8 s on 16 vCPUs (AMD EPYC).", "Our DFT code, r²SCAN single point with density of states (6 atoms, 288 k-points, 2,304-point k-mesh for the density of states): 14 s on 4 vCPUs (AMD EPYC).", "Our DFT code, r²SCAN+SOC single point with density of states (6 atoms, 288 k-points, 2,304-point k-mesh for the density of states): 22 s on 16 vCPUs (AMD EPYC).", "Together these used 17 vCPU-minutes."]}}